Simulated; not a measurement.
{"formula": "AgBiTeSe", "space_group": "P6_3mc", "property": "band gap under pressure", "method": {"name": "r²SCAN+rVV10, from cells of slightly less and more volume with the shape and atoms relaxed, at 0 K", "program": "dft", "known_error": "In our tests of r²SCAN on nine mostly stiff crystals without moments, the gap's dE/d ln V was on average 1.0 eV from the measured one and its dE/dP 7 meV per GPa, though a soft crystal's error per GPa can be many times that."}, "notes": ["The remaining notes are on the crystal's structure and ground state.", "The ground state's two gaps alone don't show whether spin–orbit coupling has inverted the bands.", "r²SCAN+rVV10 puts Cu's and Ag's filled d levels too high, so such a compound's gap is typically 0.6 to 1.1 eV too narrow, and can close.", "With spin–orbit coupling a gap in r²SCAN+rVV10 is usually too narrow, unless the bands are inverted, so it needn't be nearer the real one than the gap without."], "caution": "Some of these results are doubtful; see the notes after them.", "structure": {"cell": {"a": 4.369, "c": 14.462}, "sites": [["Ag", "2a", 0, 0, 0], ["Bi", "2b", "1/3", "2/3", 0.2229], ["Te", "2b", "1/3", "2/3", 0.5858], ["Se", "2a", 0, 0, 0.3213]], "relaxed_in": "r²SCAN+rVV10", "starting_structure": "a calculated one from the Alexandria database"}, "values": {"gap_slope_with_pressure_meV_per_GPa": 25.4, "gap_slope_with_log_volume_eV": -1.38, "least_direct_gap_slope_with_log_volume_eV": -1.38, "hydrostatic_bulk_modulus_GPa": 54.2}, "ground_state": {"method": "r²SCAN+rVV10", "program": "dft", "energy_above_hull_meV_per_atom": 42, "band_gap_eV": 1.04, "band_gap_with_spin_orbit_eV": 0.31, "magnetic_order": "none"}, "notes_on_the_results": {"notes": ["With 2% less and more volume (steps of 0.02 in ln V), and the shape and atoms relaxed, the pressure changes by +1.14 and −1.03 GPa, which is a bulk modulus of 54.2 GPa. Each 1% of volume changes a by 0.35% and c by 0.30%.", "The r²SCAN+rVV10 gap changes by +28 meV when squeezed and by −27 meV when stretched, so dE/d ln V is −1.38 eV and dE/dP is 25.4 meV per GPa.", "The gap stays direct, so the least direct gap has nearly the same slope.", "Its elastic constants didn't settle whether the structure is mechanically stable, and these results are for it with its symmetry kept.", "Spin–orbit coupling more than halves the gap in r²SCAN+rVV10, so these values, which leave it out, may be far off."]}, "run_times": {"this_property": ["r²SCAN+rVV10 relaxation in a fixed cell, 5 runs (8 atoms, 243 k-points): from 12 s (2 steps) to 17 s (5 steps) on 16 vCPUs (AMD EPYC), summing to 72 s.", "r²SCAN+rVV10 single point with band energies, 3 runs (8 atoms, 54 k-points, bands at 26 k-points): 16 to 30 s each on 4 vCPUs, summing to 62 s.", "Together these used 23 vCPU-minutes."]}}